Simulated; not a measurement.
{"formula": "BaCuO2", "space_group": "P3_121", "property": "band gap", "method": {"name": "HSE06, without phonons or spin–orbit coupling", "program": "dft", "known_error": "In our tests on nine magnetic oxides of copper, HSE06's gap was always wider than the measured one, by 1.4 eV on average."}, "notes": ["The remaining notes are on the crystal's structure and ground state.", "Without a U, r²SCAN can turn an insulating oxide or halide with moments into a metal.", "r²SCAN can give a metal moments that are too large, or that the real one lacks, and can choose the wrong order."], "caution": "The crystal's structure or ground state is in some doubt; see the notes after the results.", "values": {"band_gap_eV": 1.68, "gap_type": "direct", "valence_top_at": "Γ", "conduction_bottom_at": "Γ", "least_direct_gap_eV": 1.68, "sizes_of_the_largest_moments_within_atomic_spheres_μB": {"Cu": 0.68, "O": 0.13}}, "structure": {"cell": {"a": 5.748, "c": 6.871}, "sites": [["Ba", "3a", 0.3487, 0, "1/3"], ["Cu", "3b", 0.3958, 0, "5/6"], ["O", "6c", 0.1419, 0.6925, 0.9633]], "relaxed_in": "r²SCAN", "starting_structure": "a calculated one from the Alexandria database"}, "ground_state": {"method": "r²SCAN", "program": "dft", "energy_above_hull_meV_per_atom": 91, "band_gap_eV": 0.0, "magnetic_order": "ferromagnetic", "kind_of_order_is_decided_in_this_method": false}, "notes_on_the_results": {"notes": ["Both edges belong to the minority spin.", "The structure was relaxed as a metal's, since r²SCAN leaves it no gap.", "The remaining notes are on the crystal's structure and ground state.", "The crystal lies 91 meV per atom above another structure of this formula, one from the Materials Project in space group Cmcm.", "The magnetic order is undecided, since the lowest states are too close to rank with confidence.", "The gap depends on the order: in r²SCAN and on the same k-points, another state, with opposed spins and no net moment, has a gap of 0.25 eV."]}, "run_times": {"this_property": ["HSE06 single point with band energies, 2 runs (12 atoms, 100 k-points, spin-polarised): 2.0 min (bands at 8 k-points) and 2.1 min (bands at 4 k-points) on 16 vCPUs (AMD EPYC)."]}}